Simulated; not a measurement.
{"formula": "SrCaPtAu", "space_group": "F-43m", "property": "orbital make-up of the electronic states", "method": {"name": "r²SCAN, with Löwdin's projections of the states", "program": "our DFT code", "known_error": "In our tests on 61 crystals, our DFT code and VASP agreed within 0.05 eV on a centre and 1 point on a share nine times in ten, but another choice of orbitals often changes a share by 10 to 60% of itself, and typically moves a centre by 0.1 eV, or by 0.3 for an early metal's d and 0.7 for a metal's p."}, "notes": ["Our DFT code projects the states on free atoms' orbitals, made orthogonal by Löwdin's method, and our own script averages over energy, so counts and shares are approximate.", "A shell's centre is the mean energy of the middle 80% of its filled states, over all its element's atoms, and its marks are the means around their 10% and 90% points. Its count includes its share of the bonds, so a formally empty shell has one too.", "Energies are from the Fermi level, and states are counted down to −12 eV. A shell may have gaps between its marks, so its centre is a mean and needn't be a level. Weight in a distant band can pull a mark far out, and the centre too.", "Densities of states are of both spins, and are converged to about 5%, except beside narrow peaks and in dips. Those at the Fermi level are averaged over about 0.1 eV, so beside a steep edge they take in its tail.", "The rest of the states lies in shells that aren't named, such as most elements' outer s, or in no orbital, as between the atoms. Most metals' empty p shells aren't projected on, so their neighbours' counts and shares take in part of that weight.", "The empty d shells of Sr and Ca are projected on for the shares, and not for the counts.", "The d shells of Sr and Ca are wide enough to take in part of the neighbours' states, so their weight at the Fermi level can be too high.", "These states are calculated without spin–orbit coupling, which would split Au 5d and Pt 5d."], "values": {"filled_shells": {"Pt 5d": {"electrons_per_atom": 9.5, "centre_eV": -2.68, "lower_mark_eV": -3.3, "upper_mark_eV": -2.1}, "Au 5d": {"electrons_per_atom": 9.9, "centre_eV": -4.85, "lower_mark_eV": -5.1, "upper_mark_eV": -4.4}}, "states_at_the_fermi_level_per_eV_per_atom": 0.53, "mean_states_per_eV_per_atom_in_ranges_from_the_fermi_level": {"−1.5 to 0 eV": 0.18, "−0.3 to 0 eV": 0.39, "0 to 0.3 eV": 0.57, "0 to 1.5 eV": 0.56}, "shares_at_the_fermi_level_percent": {"Sr 4d": 37, "Ca 3d": 23, "Pt 5d": 6, "Au 5d": 2, "the rest": 32}, "states_at_the_fermi_level_per_eV_per_atom_of_its_element": {"Sr 4d": 0.78, "Ca 3d": 0.48, "Pt 5d": 0.12, "Au 5d": 0.035}}, "structure": {"cell": {"a": 7.277}, "sites": [["Sr", "4a", 0, 0, 0], ["Ca", "4b", 0.5, 0.5, 0.5], ["Pt", "4c", 0.25, 0.25, 0.25], ["Au", "4d", 0.75, 0.75, 0.75]], "relaxed_in": "r²SCAN", "starting_structure": "a calculated one from the Alexandria database"}, "ground_state": {"method": "r²SCAN", "program": "our DFT code", "energy_above_hull_meV_per_atom": 81, "magnetic_order": "none"}, "notes_on_the_results": {"notes": ["Within 1.5 eV of the Fermi level the density of states, per eV and atom and averaged over about 0.1 eV, is highest (0.65) at +0.75 eV. Within 1.5 eV of the Fermi level it is lowest (0.095) at −1.40 eV."]}, "run_times": {"this_property": ["Our DFT code, r²SCAN single point with density of states, 2 runs (4 atoms, 9×9×9 k-mesh, 16×16×16 k-mesh for the density of states): 15 to 17 s each on 4 vCPUs (AMD EPYC).", "Of these, the runs added for the analysis of the shells (methods run: r²SCAN) used 68 vCPU-seconds.", "Of these, the runs added for the analysis of the Fermi level (methods run: r²SCAN) used 60 vCPU-seconds.", "A calculation may also rest on runs that weren't added for it."]}}